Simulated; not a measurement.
{"formula": "ErCuO3", "space_group": "Pbcm", "property": "Bader charges", "method": {"name": "r²SCAN, with Bader's analysis of the density", "program": "our DFT code", "known_error": "In our tests on ten compounds of lanthanides with 4f in the core, our DFT code's charge on the lanthanide was 0.03 to 0.08 e higher than VASP's, and no other element's differed by more."}, "notes": ["Sites are numbered by element in the order of the structure's list, and are given only where an element's atoms differ by 0.05 e or more.", "A Bader charge is not an oxidation state: in a salt it's usually smaller, and in an alloy it also counts how the atoms share the space.", "Our own script averages the atoms' charges, and gives any maximum of the density on a bond between two like atoms of a non-metal or metalloid to those atoms.", "The remaining notes are on the crystal's structure and ground state.", "Er is calculated as trivalent, with its 4f electrons held in the core, so their moment and levels are left out. Its PAW file is pslibrary's, regenerated with an added f projector that was set by agreement with VASP.", "In our tests on oxides and fluorides of Cu or Ag that is beyond divalent, the gap in r²SCAN was typically 45 to 65% narrower than HSE06's, which may itself be too wide."], "caution": "The crystal's structure or ground state is in some doubt; see the notes after the results.", "structure": {"cell": {"a": 3.701, "b": 12.083, "c": 5.239}, "sites": [["Er", "4d", 0.2442, 0.0815, 0.25], ["Cu", "4d", 0.419, 0.8267, 0.25], ["O", "4c", 0.336, 0.25, 0], ["O", "8e", 0.2452, 0.5807, 0.5099]], "relaxed_in": "r²SCAN", "starting_structure": "a calculated one from the Alexandria database"}, "values": {"mean_charges_e": {"Er": 2.24, "Cu": 1.26, "O": -1.17}, "charges_of_unlike_sites_e": {"O1": -1.09, "O2": -1.21}, "mean_basin_volumes_Å3": {"Er": 12.1, "Cu": 10.3, "O": 12.0}}, "ground_state": {"method": "r²SCAN", "program": "our DFT code", "energy_above_hull_meV_per_atom": 12, "magnetic_order_without_4f_moments": "none"}, "notes_on_the_results": {"notes": ["The remaining notes are on the crystal's structure and ground state.", "Learned potentials relaxed some other structures of this formula and put them higher, and DFT didn't calculate them, so one may still be lower."]}, "run_times": {"this_property": ["Our DFT code, r²SCAN single point with Bader charges (20 atoms, 180 k-points): 48 s on 4 vCPUs (Intel Xeon)."]}}